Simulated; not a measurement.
{"formula": "Ag2HgSiTe3Se", "space_group": "Cm", "property": "spin–orbit splittings at the band edges", "method": {"name": "r²SCAN with spin–orbit coupling", "program": "dft", "known_error": "In our tests on 11 semiconductors with no atom heavier than tellurium, r²SCAN's split-off energies were typically 5% under the measured ones (in Carrier and Wei, arXiv:cond-mat/0403409), while its gaps are usually too narrow, and its spin splittings have had only one test against measurement (Sakano et al., arXiv:1205.3005)."}, "notes": ["The bands, and so the gap, were made self-consistent with spin–orbit coupling, with no atom moved.", "Coordinates of k are in the reciprocal axes of the conventional cell.", "The remaining notes are on the crystal's structure and ground state.", "r²SCAN+rVV10 puts Cu's and Ag's filled d levels too high, so such a compound's gap is typically 0.6 to 1.1 eV too narrow, and can close."], "caution": "Some of these results are doubtful; see the notes after them.", "structure": {"cell": {"a": 8.889, "b": 8.701, "c": 7.447, "beta": 125.55}, "sites": [["Ag", "4b", 0, 0.2259, 0], ["Hg", "2a", 0.4059, 0, 0.4877], ["Si", "2a", 0.9628, 0, 0.532], ["Te", "2a", 0.3158, 0, 0.7897], ["Te", "4b", 0.3719, 0.2748, 0.27], ["Se", "2a", 0.8376, 0, 0.7218]], "relaxed_in": "r²SCAN+rVV10", "starting_structure": "a calculated one from the Open Quantum Materials Database"}, "values": {"r²SCAN_gap_without_the_coupling_eV": 0.53, "r²SCAN_gap_with_the_coupling_eV": 0.44, "valence_top_at": "near k = (0, 0.01, 0.01)", "conduction_bottom_at": "near k = (0, 0.01, 0.01)", "valence_spin_splitting_meV": 7, "valence_spin_splitting_coefficient_α_eV_Å": 0.43, "conduction_spin_splitting_meV": 18, "conduction_spin_splitting_coefficient_α_eV_Å": 1.0}, "ground_state": {"method": "r²SCAN+rVV10", "program": "dft", "energy_above_hull_meV_per_atom": 45, "magnetic_order": "none"}, "notes_on_the_results": {"notes": ["r²SCAN's gap with the coupling, 0.44 eV, is well under HSE06's with spin–orbit coupling, 0.80, which can make the spin splittings many times too large.", "Without the coupling, the valence edge at Γ has three levels within 563 meV. With it, the second pair of levels there lies 316 meV lower than the first, and the third 778 meV lower. The closest fit to one threefold level has a split-off energy of 452 meV. That doesn't count as a value, since levels so far apart may be unrelated, and fit by chance.", "Without the coupling, the conduction edge isn't a threefold level that lies clear of the other bands, so it gets no split-off energy.", "Spins at the valence edge: the band's two branches lie 6.5 meV apart. The edge lies 0.009 Å⁻¹ from Γ, where time reversal makes them meet, and under 1 meV higher than the band there. Near Γ they part by 2αk, with a linear coefficient α of 0.43 eV Å along [0 1 0], 0.17 along [1 0 2], and next to nothing at right angles to both. The spins mix Rashba's pattern with Dresselhaus's. Their component along any one axis makes up at most 88% of their squared length, with each direction of k weighted by its splitting squared. Rashba's pattern makes up 67% of the spins' squared length, with the same weights.", "Spins at the conduction edge: the band's two branches lie 18 meV apart. The edge lies 0.012 Å⁻¹ from Γ, where time reversal makes them meet, and 4.4 meV lower than the band there. Near Γ they part by 2αk, with a linear coefficient α of 1.04 eV Å along [0 1 0], 0.59 along [1 0 1], and next to nothing at right angles to both. The edge's offset is partly in a direction with less splitting, and parts the levels only as 0.009 Å⁻¹ would at the largest α. The spins circle round the point at right angles to k, in Rashba's pattern. Their component along any one axis makes up at most 75% of their squared length, with each direction of k weighted by its splitting squared. Rashba's pattern makes up 93% of the spins' squared length, with the same weights.", "The remaining notes are on the crystal's structure and ground state.", "The crystal's relaxation moved far from the starting structure."]}, "run_times": {"this_property": ["r²SCAN single point, 2 runs (8 atoms): 20 s (36 k-points) and 98 s (180 k-points) on 4 vCPUs (Intel Xeon).", "r²SCAN single point with band energies, 2 runs (8 atoms, 100 k-points): 19 s (bands at 5 k-points) and 61 s (bands at 177 k-points) on 4 vCPUs (Intel Xeon).", "r²SCAN+SOC single point with band energies (8 atoms, 75 k-points, with a search for the band edges over many further k-points): 45 s on 16 vCPUs (AMD EPYC).", "Together these used 25 vCPU-minutes."]}}